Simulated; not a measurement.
{"formula": "Na2FeO4", "space_group": "Cmcm", "property": "band gap and magnetic moments under pressure", "method": {"name": "r²SCAN+U (U = 2.5 eV on Fe), from cells of slightly less and more volume with the shape and atoms relaxed, at 0 K", "program": "dft", "known_error": "In our tests of r²SCAN on nine mostly stiff crystals without moments, the gap's dE/d ln V was on average 1.0 eV from the measured one and its dE/dP 7 meV per GPa, though a soft crystal's error per GPa can be many times that, and those tests say nothing of a magnet's slopes."}, "notes": ["The remaining notes are on the crystal's structure and ground state.", "In our tests on oxides, the gap in r²SCAN with a U missed measured ones by 0.5 eV on average, and was about as often too wide as too narrow.", "r²SCAN+U can choose the wrong magnetic order, or give one to a crystal that really has none."], "caution": "Some of these results are doubtful; see the notes after them.", "values": {"gap_slope_with_pressure_meV_per_GPa": -0.5, "gap_slope_with_log_volume_eV": 0.02, "least_direct_gap_slope_with_log_volume_eV": -0.12, "log_moment_slope_with_log_volume": 0.11, "hydrostatic_bulk_modulus_GPa": 44.0}, "structure": {"cell": {"a": 5.76, "b": 9.134, "c": 7.121}, "sites": [["Na", "4a", 0, 0, 0], ["Na", "4c", 0, 0.315, 0.25], ["Fe", "4c", 0, 0.6465, 0.25], ["O", "8f", 0, 0.2498, 0.564], ["O", "8g", 0.2325, 0.5408, 0.25]], "relaxed_in": "r²SCAN+U (U = 2.5 eV on Fe)", "starting_structure": "a calculated one from the Materials Project"}, "ground_state": {"method": "r²SCAN+U", "program": "dft", "energy_above_hull_meV_per_atom": 127, "band_gap_eV": 1.84, "magnetic_order": "antiferromagnetic"}, "notes_on_the_results": {"notes": ["With 2% less and more volume (steps of 0.02 in ln V), and the shape and atoms relaxed, in the same magnetic order, the pressure changes by +0.93 and −0.83 GPa, which is a bulk modulus of 44.0 GPa. Each 1% of volume changes a by 0.43%, b by 0.40% and c by 0.17%.", "The r²SCAN+U gap changes by 0 meV when squeezed and by 0 meV when stretched, so dE/d ln V is 0.02 eV and dE/dP is −0.5 meV per GPa.", "The least direct gap changes by +2 meV when squeezed and by −2 meV when stretched, so its dE/d ln V is −0.12 eV and its dE/dP is 2.8 meV per GPa.", "The integral of the spin density's size, which is 0.33 μB per atom, changes by −0.23% when squeezed and by +0.21% when stretched, so d ln m/d ln V is 0.11.", "A slope of under 1 eV in the volume is within the method's error, so even its sign is unsure."]}, "run_times": {"this_property": ["r²SCAN+U relaxation in a fixed cell, 6 runs (14 atoms, 192 k-points, spin-polarised): from 17 s (1 step) to 35 s (4 steps) on 16 vCPUs (AMD EPYC), summing to 2.7 min.", "r²SCAN+U single point with band energies, 3 runs (14 atoms, 192 k-points, spin-polarised): from 11 s (bands at 45 k-points) to 15 s (bands at 39 k-points) on 16 vCPUs (AMD EPYC), summing to 40 s.", "Together these used 54 vCPU-minutes."]}}